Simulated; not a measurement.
{"formula": "Ag2CuAsO4", "space_group": "P1", "property": "second-order optical susceptibility", "method": {"name": "r²SCAN perturbation theory to third order, for the electrons at low frequency with the ions held", "program": "The DFT code, with our own scripts for the figures over directions", "known_error": "In our tests on CdTe, ZnGeP₂, GaAs and ZnO, whose gaps in r²SCAN are under 1.5 eV, the largest entries were 1.2, 1.2, 1.35 and 3.2 times those measured with infrared light (ZnO's by Zu et al., arXiv:2304.14532), and a smaller entry was far rougher."}, "notes": ["The response has local fields but no excitons, and keeps r²SCAN's own gap, which is about 0.4 eV on its k-mesh, though a mesh can miss the band edges.", "d is half of χ⁽²⁾, in Voigt's notation with x along a and y in the plane of a and b. Symmetry, and Kleinman's at low frequency, gives the entries that aren't listed, and all change sign in the inverted crystal.", "A powder's d is Kurtz and Perry's root mean square over orientations, which ignores phase matching. The largest d is a size, without its sign.", "Copper's filled 3d levels lie too high in r²SCAN, which often makes the gap far too narrow, so the electrons' response may be several times too large.", "The remaining notes are on the crystal's structure and ground state.", "r²SCAN binds monovalent Cu in oxides too weakly against divalent Cu and the metal, by about 0.1 eV for each Cu atom in our test against measurement. So it makes Cu₂O unstable against CuO and Cu, though the real one is stable.", "r²SCAN puts Cu's and Ag's filled d levels too high, so such a compound's gap is typically 0.8 to 1.5 eV too narrow, and can close."], "structure": {"cell": {"a": 4.998, "b": 5.058, "c": 5.294, "alpha": 63.7, "beta": 64.95, "gamma": 85.22}, "sites": [["Ag", "1a", 0, 0, 0], ["Ag", "1a", 0.1661, 0.7502, 0.5344], ["Cu", "1a", 0.3814, 0.6061, 0.9755], ["As", "1a", 0.7407, 0.3126, 0.4837], ["O", "1a", 0.0924, 0.2628, 0.2618], ["O", "1a", 0.5272, 0.9908, 0.6308], ["O", "1a", 0.6147, 0.5976, 0.2576], ["O", "1a", 0.753, 0.3794, 0.7667]], "relaxed_in": "r²SCAN", "starting_structure": "a calculated one from the Alexandria database"}, "values": {"powder_d_pm_per_V": 212, "largest_d_with_pump_and_harmonic_polarised_alike_pm_per_V": 333, "light_polarised_for_that_d": "at θ = 60° from z and φ = 139° from x", "d_pm_per_V": {"d11": -254, "d13": -150, "d22": 138, "d12": -102, "d32": 69.9, "d33": 52.1, "d23": 43.6, "d16": 40.0, "d31": 11.1, "d14": -3.27}, "refractive_indices_for_light_polarised": {"at θ = 28° from z and φ = −83° from x": 2.424, "at θ = 76° from z and φ = 34° from x": 2.493, "at θ = 66° from z and φ = 130° from x": 2.598}, "miller_ratio_pm_per_V": 1.441}, "ground_state": {"method": "r²SCAN", "program": "dft", "energy_above_hull_meV_per_atom": 71, "magnetic_order": "none"}, "notes_on_the_results": {"notes": ["Miller's ratio is the powder's d over the cube of the mean linear susceptibility. The run bounds its own numerical error at 0.08 pm/V in an entry of d."]}, "run_times": {"this_property": ["r²SCAN DFPT Raman tensors and χ⁽²⁾ with their ground state (8 atoms, 5×5×5 k-mesh, 8×8×8 k-mesh for the density and further k-points of its own for the field's response): 8.8 min on 16 vCPUs (AMD EPYC)."]}}